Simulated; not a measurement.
{"formula": "HgCdBr2", "space_group": "R-3m", "property": "spin–orbit splittings at the band edges", "method": {"name": "r²SCAN with spin–orbit coupling", "program": "dft", "known_error": "In our tests on 11 semiconductors with no atom heavier than tellurium, r²SCAN's split-off energies were typically 5% under the measured ones (in Carrier and Wei, arXiv:cond-mat/0403409), while its gaps are usually too narrow, and its spin splittings have had only one test against measurement (Sakano et al., arXiv:1205.3005)."}, "notes": ["The bands, and so the gap, were made self-consistent with spin–orbit coupling, with no atom moved.", "The crystal has an inversion, which with time reversal keeps every level twofold, so no band's spins are split.", "Coordinates of k are in the reciprocal axes of the conventional cell.", "The remaining notes are on the crystal's structure and ground state.", "The gap of a halide in r²SCAN+rVV10 is typically 25 to 35% too narrow, by our tests."], "caution": "The crystal's structure or ground state is in some doubt; see the notes after the results.", "structure": {"cell": {"a": 3.922, "c": 27.775}, "sites": [["Hg", "3a", 0, 0, 0], ["Cd", "3b", 0, 0, 0.5], ["Br", "6c", 0, 0, 0.2242]], "relaxed_in": "r²SCAN+rVV10", "starting_structure": "a calculated one from the Alexandria database"}, "values": {"r²SCAN_gap_without_the_coupling_eV": 1.89, "r²SCAN_gap_with_the_coupling_eV": 1.89, "valence_top_at": "near k = (0.35, 0.3, 0.42)", "conduction_bottom_at": "zone-boundary point k = (0, 0, 1.5)", "valence_spin_splitting_meV": 0, "valence_spin_splitting_coefficient_α_eV_Å": 0, "conduction_spin_splitting_meV": 0, "conduction_spin_splitting_coefficient_α_eV_Å": 0}, "ground_state": {"method": "r²SCAN+rVV10", "program": "dft", "energy_above_hull_meV_per_atom": 80, "magnetic_order": "none"}, "notes_on_the_results": {"notes": ["Without the coupling, neither edge is a threefold level that lies clear of the other bands, so no split-off energy is given.", "The remaining notes are on the crystal's structure and ground state.", "The crystal's relaxation began in space group C2/m with 4 atoms in the primitive cell, and ended within 0.03 Å of the higher symmetry of space group R-3m.", "The crystal's strongest bonds, judged by their lengths, formed layers before its relaxation, and now form a three-dimensional network."]}, "run_times": {"this_property": ["r²SCAN single point, 2 runs (4 atoms): 7 s (72 k-points) and 13 s (300 k-points) on 4 vCPUs (Intel Xeon).", "r²SCAN single point with band energies, 3 runs (4 atoms, 72 k-points): from 7 s (bands at 15 k-points) to 16 s (bands at 63 k-points) on 4 vCPUs (Intel Xeon), summing to 34 s.", "r²SCAN+SOC single point with band energies (4 atoms, 72 k-points, with a search for the band edges over many further k-points): 8 s on 16 vCPUs (Intel Xeon).", "Together these used 5.7 vCPU-minutes."]}}